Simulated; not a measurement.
{"formula": "Sr2AuGa3Sn4", "space_group": "P-4m2", "property": "Mössbauer parameters", "of": {"nucleus": "197Au"}, "method": {"name": "r²SCAN", "program": "dft", "known_error": "Those of linear gold(I) were 11 to 38% too small, and those of square-planar gold(III) up to 1.9 mm/s off, most of all where the measured one is near zero."}, "notes": ["Spin–orbit coupling is left out, which can move the gradients at and beside Au and Sn. In our tests it moved some heavy elements' by next to nothing, and Bi's in Bi₂Se₃ by over half.", "The line was fitted to shifts from −1.47 to +2.45 mm/s, so one outside that range may be further off.", "The remaining notes are on the crystal's structure and ground state.", "r²SCAN puts grey tin, the reference for Sn, about 0.1 eV per atom too far below white tin, the metal (against the real difference in Mehl et al., arXiv:2010.07168). So a metal's formation energy can be about 0.1 eV too high for each Sn atom, as our fit to measured intermetallics also finds, with a wide scatter. That changes its energy above the hull only where elemental Sn is a competing phase."], "values": {"sites": {"Au": {"isomer_shift_mm_per_s": null, "quadrupole_splitting_mm_per_s": -0.79, "Vzz_1e21_V_per_m2": -7.44, "asymmetry": 0, "Vzz_axis": "along c"}}}, "structure": {"cell": {"a": 4.938, "c": 10.651}, "sites": [["Sr", "2g", 0, 0.5, 0.2318], ["Au", "1a", 0, 0, 0], ["Ga", "1b", 0.5, 0.5, 0], ["Ga", "2g", 0, 0.5, 0.6259], ["Sn", "1c", 0.5, 0.5, 0.5], ["Sn", "1d", 0, 0, 0.5], ["Sn", "2g", 0, 0.5, 0.8752]], "relaxed_in": "r²SCAN", "starting_structure": "a calculated one from the Alexandria database"}, "ground_state": {"method": "r²SCAN", "program": "dft", "energy_above_hull_meV_per_atom": 84, "magnetic_order": "none"}, "notes_on_the_results": {"notes": ["The parameters are for atoms at rest. Velocities are for the γ ray of 77.3 keV. The splitting has the sign of eQVzz, for the ground level's tabulated quadrupole moment Q of +547 mb (Stone, IAEA, INDC(NDS)-0833, 2021).", "At Au the isomer shift comes out as +3.09 mm/s.", "By Löwdin's projections in the DFT code, Au's d orbitals hold 9.66 electrons, and dxy + dx²−y² − (dxz + dyz)/2 − dz² is −0.01, with z along the axis of Vzz. These counts move charge from anions to cations, so they compare only between sites with like neighbours, and to about 0.03 electron. A positive imbalance makes Vzz more positive, but uneven p orbitals, which aren't counted, often outweigh it.", "The isomer shift is against a source in Pt, from the density at the nucleus by a straight line that is fitted to the measured shifts of 12 sites. It misses those by nearly a fifth of their range, so the shift isn't given as a value."]}, "run_times": {"this_property": ["r²SCAN single point with electric field gradients (10 atoms, 1,568 k-points): 3.2 min on 4 vCPUs (Intel Xeon).", "r²SCAN single point with electric field gradients on a coarser k-mesh as a check (10 atoms, 726 k-points): 89 s on 4 vCPUs (Intel Xeon).", "r²SCAN single point (10 atoms, 384 k-points): 39 s on 4 vCPUs (AMD EPYC).", "Together these used 21 vCPU-minutes."]}}